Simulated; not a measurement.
{"formula": "Sm3CuGeS7", "space_group": "P6_3", "property": "effective masses", "method": {"name": "r²SCAN without spin–orbit coupling or phonons, as the bare bands' conductivity masses, averaged over each edge's carriers at 300 K", "program": "Our DFT code and BoltzTraP2 26.3.1", "known_error": "We have no test with 4f electrons in the core, and in our tests against HSE06 with spin–orbit coupling, r²SCAN's mean masses were 8% off for the electrons of 12 semiconductors and 13% off for the holes of nine, which were mostly too light."}, "notes": ["A carrier's mass is the harmonic mean over directions.", "The distance to the next band is the least at one k-point, among the states within 0.1 eV of the edge.", "Real 4f levels, which are left out, can lie within the gap, and then take the place of a band edge.", "Coordinates of k are in the reciprocal axes of the conventional cell.", "The remaining notes are on the crystal's structure and ground state.", "Sm is calculated as trivalent, with its 4f electrons held in the core, so their moment and levels are left out. Its PAW file is pslibrary's, regenerated with an added f projector that was set by agreement with VASP.", "Sm's empty 4f level may really lie below the conduction band, and narrow the gap.", "r²SCAN puts Cu's and Ag's filled d levels too high, so such a compound's gap is typically 0.6 to 1.1 eV too narrow, and can close."], "structure": {"cell": {"a": 10.057, "c": 5.826}, "sites": [["Sm", "6c", 0.1294, 0.3569, 0], ["Cu", "2a", 0, 0, 0.0389], ["Ge", "2b", "1/3", "2/3", 0.4167], ["S", "2b", "1/3", "2/3", 0.7912], ["S", "6c", 0.0933, 0.2539, 0.5257], ["S", "6c", 0.1026, 0.582, 0.2616]], "relaxed_in": "r²SCAN", "starting_structure": "a calculated one from the Materials Project"}, "values": {"electron_mass_mₑ": 0.81, "electron_masses_by_direction_mₑ": {"in the ab plane": 0.88, "along c": 0.69}, "electron_density_of_states_mass_mₑ": 1.2, "effective_density_of_conduction_states_at_300_K_per_cm3": 3.3e+19, "conduction_bottom_at": "K", "distance_to_the_next_conduction_band_eV": 0.37, "hole_mass_mₑ": 1.4, "hole_masses_by_direction_mₑ": {"in the ab plane": 1.0, "along c": 4.5}, "hole_density_of_states_mass_mₑ": 2.4, "effective_density_of_valence_states_at_300_K_per_cm3": 9.1e+19, "valence_top_at": "near k = (0, 0, 0.29)", "distance_to_the_next_valence_band_eV": 0.0}, "ground_state": {"method": "r²SCAN", "program": "our DFT code", "energy_above_hull_meV_per_atom": 0, "magnetic_order_without_4f_moments": "none"}, "run_times": {"this_property": ["Our DFT code, r²SCAN single point with band energies, 6 runs (24 atoms, 36 k-points): from 14 s (bands at 16 k-points) to 1.8 min (bands at 320 k-points) on 16 vCPUs (AMD EPYC), summing to 6.0 min.", "Our DFT code, r²SCAN single point with band energies (24 atoms, 36 k-points, bands at 1 k-point): 31 s on 4 vCPUs (AMD EPYC).", "BoltzTraP2, band interpolation and Boltzmann transport (24 atoms, 7 bands, 319 irreducible k-points): 17 s on 4 vCPUs (AMD EPYC).", "Together these used 1.7 vCPU-hours."]}}